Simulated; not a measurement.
{"title": "The resistivity that dilute Cl adds to Ta", "method": "Plane-wave PAW DFT in our DFT code, at 570 eV with a Fermi–Dirac smearing of 0.1 eV. In a small cell of 64 sites, r²SCAN relaxed each defect from one or more shaken starts with no symmetry, and the lowest end was searched for lower electronic and magnetic states in each functional but LAK, which is run without spin, and only where r²SCAN finds no moment. A moment that gains under 0.01 eV is dropped. That form, and up to two within 0.2 eV of it, were then relaxed with their symmetry held in a large cell of 216 sites at the crystal's own lattice, which chose between them. The resistivity is that of a lone defect in the infinite metal, to all orders in the large cell's self-consistent potential (on 3×3×3 k-points), and is averaged over its equivalent sites and orientations. One at.% is one defect for each 100 of the crystal's atoms. PBEsol, RPBE and LAK take the same structure, scaled to their own volume of the crystal. It's the cold, dilute limit, with no phonons, clusters or Kondo effect, and with no spin–orbit coupling unless that is named.", "our tests": "In our r²SCAN tests on about ten symmetric defects in six good metals, a denser mesh or a smearing of 0.04 eV changed the resistivity by at most 2%, and a cell of half the size by at most 4% (or 5% for one very weak scatterer). On 28 impurities' places, about twice as many fresh starts of the same kinds found nothing lower by more than about 0.01 eV, but other kinds of start often did. The functionals' spread is no bound on the error. Every guest between the sites also had a separate search, which began with it in a host atom's place. That found a lower form for about one in twelve, all in compounds, and their records give that form or tell of it. About half of all the guests between the sites also had a wider search in VASP, which led to a form lower than ours for about 4% of them, so some of the rest probably have one too. Where H, B, C, N, O, F, P, S, Cl or Ar stands for a host atom, it was also searched from farther off that site. That found a lower form or pair at about one site in five, as their records say. Other guests had that search only in a few roomy hosts. About 600 of the searched sites also had a wider search in VASP, which led to a still lower form or pair at about 4% of them, so some of the rest probably have one too.", "lab check": "This method passed its lab check on elemental metals. The main method differed from the measured residual resistivities of 67 solutes and vacancies, in 12 elemental metals, by 30% on average, where our limit for passing is 35%. The 6 vacancies were off by a factor of 1.6 on average (5 too high), and the 12 solutes in cobalt by a factor of 1.6 on average (11 too low). The worst was a magnetic solute, too low by a factor of 4.9 in r²SCAN, but within a quarter in three other functionals. The main method differed from 6 less certain values, among them Ru's only two, by a factor of 2.3 on average. We found no measurement for Rh, Ir or a compound.", "host": {"formula": "Ta", "structure": "bcc", "space group": "Im-3m (229)", "a, b and c in r²SCAN, Å": [3.305, 3.305, 3.305]}, "defects": [{"defect": "Cl between the sites", "the added resistivity in the dilute limit, in µΩ·cm per at.%, as a mean over directions": {"r²SCAN": 7.59, "PBEsol": 6.98, "RPBE": 7.48, "LAK": 8.62}, "the methods' range, as % of their mean": 21, "that resistivity from the small cell, in r²SCAN": {"relaxed": 8.05, "relaxed, with spin–orbit coupling": 8.32}, "the relaxed defect, in r²SCAN": {"nearest atoms' distances from it, Å (and those of their sites in the perfect crystal)": ["2 Ta at 2.23 (1.65)", "4 Ta at 2.41 (2.34)"], "largest move of a host atom, Å": 0.58, "swelling of the crystal at a fixed number of sites, Å³, from the stress": 18.9, "Bader charge, e": -1.34}, "search": {"starts": 4, "of which ended in this form": 4}}, {"defect": "Cl bound to a vacancy on the Ta site", "the added resistivity in the dilute limit, in µΩ·cm per at.%, as a mean over directions": {"r²SCAN": 7.27, "PBEsol": 6.69, "RPBE": 7.21, "LAK": 8.53}, "the methods' range, as % of their mean": 25, "that resistivity from the small cell, in r²SCAN": {"relaxed": 7.23, "with the host's atoms left on their sites": 6.7, "relaxed, with spin–orbit coupling": 7.36}, "the relaxed defect, in r²SCAN": {"nearest atoms' distances from it, Å (and those of their sites in the perfect crystal)": ["4 Ta at 2.51 (2.45)", "1 Ta at 2.54 (2.40)"], "largest move of a host atom, Å": 0.14, "distance from the site's middle, Å": 0.9, "swelling of the crystal at a fixed number of sites, Å³, from the stress": 2.3, "Bader charge, e": -0.99}, "search": {"starts": 2, "of which ended in this form": 2}}], "where it sits": {"about": "Each place's energy over the lowest one's, in eV, with any host atom that it replaces returned to the crystal. Vibrations are left out, and this doesn't say how much dissolves.", "between the sites": {"r²SCAN": 0.0, "PBEsol": 0.0, "RPBE": 0.1}, "bound to a vacancy on the Ta site": {"r²SCAN": 0.16, "PBEsol": 0.02, "RPBE": 0.0}}, "series": ["The resistivity of Cl between the sites in conductors for wiring", "The resistivity of foreign atoms between the sites of Ta", "The resistivity of Cl in place of an atom in conductors for wiring", "The resistivity of foreign atoms on the Ta site of Ta"], "structures, in r²SCAN": {"crystal": {"primitive vectors, Å": [[-1.6527, 1.6527, 1.6527], [1.6527, -1.6527, 1.6527], [1.6527, 1.6527, -1.6527]], "atoms, Å": ["Ta 0 0 0"], "supercell, in primitive vectors": [[6, 0, 0], [0, 6, 0], [0, 0, 6]]}, "Cl between the sites": {"place in the crystal, Å": [1.653, 0.0, 0.0], "nearest atoms, from there": ["Cl 0 0 0", "Ta -2.232 0 0", "Ta 2.232 0 0", "Ta 0 1.707 -1.707", "Ta 0 -1.707 1.707", "Ta 0 1.707 1.707", "Ta 0 -1.707 -1.707", "Ta -1.687 3.317 0", "Ta -1.687 0 3.317", "Ta 1.687 3.317 0", "Ta 1.687 0 3.317", "Ta 1.687 0 -3.317", "Ta -1.687 -3.317 0", "Ta 1.687 -3.317 0", "Ta -1.687 0 -3.317", "Ta -3.413 -1.717 1.717", "Ta 3.413 1.717 -1.717", "Ta 3.413 -1.717 1.717", "Ta -3.413 1.717 -1.717", "Ta -3.413 1.717 1.717", "Ta 3.413 1.717 1.717", "Ta 3.413 -1.717 -1.717", "Ta -3.413 -1.717 -1.717"]}, "Cl bound to a vacancy on the Ta site": {"place in the crystal, Å": [0.0, 0.0, 0.0], "nearest atoms, from there": ["Cl 0 0.903 0", "Ta -1.62 -1.66 1.62", "Ta 1.62 -1.66 1.62", "Ta 1.62 -1.66 -1.62", "Ta -1.62 -1.66 -1.62", "Ta 1.691 1.668 -1.691", "Ta -1.691 1.668 -1.691", "Ta -1.691 1.668 1.691", "Ta 1.691 1.668 1.691", "Ta 3.377 -0.011 0", "Ta -3.377 -0.011 0", "Ta 0 -0.011 3.377", "Ta 0 -0.011 -3.377", "Ta 0 -3.394 0", "Ta 0 3.441 0", "Ta -3.289 -0.006 3.289", "Ta 3.289 -0.006 3.289", "Ta 3.289 -0.006 -3.289", "Ta -3.289 -0.006 -3.289", "Ta 0 -3.295 3.286", "Ta 0 -3.295 -3.286", "Ta 3.286 -3.295 0", "Ta -3.286 -3.295 0", "Ta 0 3.303 -3.308", "Ta 3.308 3.303 0", "Ta -3.308 3.303 0", "Ta 0 3.303 3.308"]}}, "run_times": ["r²SCAN relaxation of the perfect crystal in our DFT code (1 atoms): 8 s on 8 vCPUs (AMD EPYC).", "r²SCAN relaxations from several starts, without symmetry, in our DFT code, 2 runs (64 to 65 atoms): 2,763 to 3,828 s each on 16 vCPUs (Intel Xeon, Intel Xeon 6975P-C).", "r²SCAN search for lower electronic states in our DFT code, in which at least one calculation stopped for want of memory: 2,692 s on 16 vCPUs (AMD EPYC 9755).", "r²SCAN search for lower electronic states in our DFT code (65 atoms): 99 s on one H100.", "PBEsol stresses of the perfect crystal, for its volume, in our DFT code (1 atoms): 8 s on 8 vCPUs (AMD EPYC).", "PBEsol search for lower electronic states in our DFT code, in which at least one calculation stopped for want of memory: 1,196 s on 16 vCPUs (AMD EPYC 9755).", "PBEsol search for lower electronic states in our DFT code (65 atoms): 40 s on one H100.", "RPBE stresses of the perfect crystal, for its volume, in our DFT code (1 atoms): 8 s on 8 vCPUs (AMD EPYC).", "RPBE search for lower electronic states in our DFT code, in which at least one calculation stopped for want of memory: 1,218 s on 16 vCPUs (Intel Xeon).", "RPBE search for lower electronic states in our DFT code (65 atoms): 43 s on one H100.", "r²SCAN relaxation in our DFT code, in which at least one calculation stopped for want of memory, 2 runs: 291 to 316 s each on 16 vCPUs (Intel Xeon).", "r²SCAN relaxation in our DFT code, 2 runs (216 to 217 atoms): 25 to 40 s each on one H100.", "r²SCAN residual resistivity in our DFT code, in which at least one calculation stopped for want of memory, 2 runs: 170 to 722 s each on 16 vCPUs (AMD EPYC, Intel Xeon 6975P-C).", "r²SCAN residual resistivity in our DFT code, 2 runs (216 to 217 atoms): 40 to 46 s each on one H100.", "PBEsol residual resistivity in our DFT code, in which at least one calculation stopped for want of memory, 2 runs: 200 to 2,147 s each on 16 vCPUs (Intel Xeon, Intel Xeon 6975P-C).", "PBEsol residual resistivity in our DFT code, 2 runs (216 to 217 atoms): 33 to 37 s each on one H100.", "RPBE residual resistivity in our DFT code, in which at least one calculation stopped for want of memory, 2 runs: 193 to 516 s each on 16 vCPUs (Intel Xeon 6975P-C).", "RPBE residual resistivity in our DFT code, 2 runs (216 to 217 atoms): 37 to 42 s each on one H100.", "LAK stresses of the perfect crystal, for its volume, in our DFT code (1 atoms): 8 s on 8 vCPUs (AMD EPYC).", "LAK residual resistivity in our DFT code, in which at least one calculation stopped for want of memory, 2 runs: 202 to 259 s each on 16 vCPUs (AMD EPYC, Intel Xeon 6975P-C).", "LAK residual resistivity in our DFT code, 2 runs (216 to 217 atoms): 45 to 48 s each on one H100.", "r²SCAN residual resistivity in our DFT code, 3 runs (64 to 65 atoms): 109 to 189 s each on 16 vCPUs (AMD EPYC, AMD EPYC 9R45).", "r²SCAN+SOC residual resistivity in our DFT code, in which at least one calculation stopped for want of memory, 2 runs: 128 to 1,453 s each on 16 vCPUs (AMD EPYC, Intel Xeon Platinum 8488C).", "r²SCAN+SOC residual resistivity in our DFT code, 2 runs (64 to 65 atoms): 42 to 48 s each on one H100.", "r²SCAN single point on the perfect supercell in our DFT code, 2 runs (64 to 216 atoms): 75 to 133 s each on 16 vCPUs (AMD EPYC, Intel Xeon).", "PBEsol single point on the perfect supercell in our DFT code (216 atoms): 105 s on 16 vCPUs (AMD EPYC).", "RPBE single point on the perfect supercell in our DFT code (216 atoms): 124 s on 16 vCPUs (AMD EPYC).", "r²SCAN stresses of the perfect crystal, for its volume, in our DFT code (1 atoms): 9 s on 8 vCPUs (AMD EPYC).", "r²SCAN search for lower electronic states in our DFT code (64 atoms): 3,239 s on 16 vCPUs (Intel Xeon).", "PBEsol search for lower electronic states in our DFT code (64 atoms): 606 s on 16 vCPUs (Intel Xeon 6975P-C).", "RPBE search for lower electronic states in our DFT code (64 atoms): 429 s on 16 vCPUs (AMD EPYC)."]}